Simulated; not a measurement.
{"material": "AlN with Hf on 6.25% of the cation sites and compensating vacancies on 2.08% of the cation sites, as a (0001) film at +2% biaxial strain", "wanted": "its permittivity, stiffness and piezoelectric constants", "series": ["AlN with 3 Hf on cation sites and 1 cation vacancy, in a cell of 48 formula units, as a film: the strain changes", "AlN with 3 X on cation sites and 1 cation vacancy, in a cell of 48 formula units, as a film at +2% strain: the element X changes"], "method": "Plane-wave PAW DFT in our DFT code, at 0 K, in a neutral periodic cell of 48 formula units, Al44Hf3N48, with a smooth cutoff centred at 570 eV (510 in HSE06). Structures were searched with the learned potential PET-MAD, and relaxed on the forces of r²SCAN+rVV10. The cations are in one fixed quasi-random arrangement. Vacancies and guest anions are on the lowest sites that a search of the stress-free phase found. The film is a bulk cell with no surfaces, whose plane is held at this strain from the same composition's stress-free wurtzite phase (positive is tensile). Its height is free. Values in r²SCAN, PBEsol and LDA are each relaxed again in that functional, on its own lattice. Gaps are between the last filled and the first empty level on four k-points that include Γ, after a search for lower electronic states, and HSE06's are on the r²SCAN+rVV10 structures. Optical permittivities and Born charges are by perturbation theory, on k-points that our DFT code refines. The ions' harmonic response, the stiffness and the Berry phases are by finite differences on the k-point (¼, ¼, ¼).", "definitions": "Permittivities are relative and at fixed strain, stiffnesses are at fixed field, and piezoelectric constants are the proper ones. All are those of one domain, with no part from moving walls, hopping defects or a change of phase. Axis 3 is c, from a cation to the anion that it bonds along c, and the tensors are averaged about it. d33f = e33/C33 and e31f = e31 − e33·C13/C33 are a clamped film's, kt² = e33²/(e33² + ε₀·ε33·C33), and the sound speed is the longitudinal one at open circuit. Stiffnesses are the slopes of the stress in the strained state, and C13 is that of σ3. The effective polar frequency is that at which one vibration with all the Born charges' strength would give the ions' part of the permittivity. The shifts are means along axis 3, for a field or a strain along it, and linearity is tested only there. Coordinations are Hoppe's effective ones.", "known_errors": ["Mean errors of r²SCAN+rVV10 against measurements at room temperature, with marks that were set beforehand: undoped wurtzites' stiffness, 5% on 15 values (mark 10%); undoped wurtzites' piezoelectric constants, 17% on 6 values (mark 20%); undoped wurtzites' static permittivity, 8% on 5 values (mark 15%); AlScN's stiffness, 5% on 14 values (mark 10%) and 8% on 6 changes with doping (mark 50%); AlScN's piezoelectric constants e, 10% on 11 values (mark 20%) and 22% on 2 changes with doping (mark 50%); AlScN's piezoelectric constants d, 13% on 7 values (mark 30%); d33 in wurtzite alloys other than AlScN, 57% on 4 values (mark 30%), which misses; their gain in d33, 37% on 6 changes with doping (mark 50%); AlN alloys' coupling, 36% on 7 values (mark 30%) and 65% on 2 changes with doping (mark 50%), which misses; AlN alloys' sound speed, 6% on 5 values (mark 7%) and 20% on 3 changes with doping (mark 50%); AlN alloys' static permittivity, 19% on 8 values (mark 20%); wurtzites' optical permittivity, 12% on 11 values (mark 10%) and 37% on 5 changes with doping (mark 50%), which misses.", "For AlN and its alloys alone, the sizes were off by these amounts: static permittivity −35 to +15% (9 values); constants e −13 to +24% (14 values); constants d −22 to +28% (9 values); coupling −4 to +94% (7 values); stiffness −16 to +14% (19 values); optical permittivity −6 to −3% (3 values).", "Most alloys' measured values are films' or resonators', and laboratories differ by up to about half, so that error may not all be the method's. Strained films, GaN's piezoelectric constants and hosts other than AlN, GaN and ZnO weren't checked against measurements.", "Against denser k-meshes, in three alloys, the semilocal permittivities, stiffnesses and e33 moved by 0.2% at most, and the shears' e by under 2%.", "In 8 polar cells VASP, along our DFT code's patterns of shifts, differed on average by 12.6% in the ions' part of ε33, 1.2% in e33 and 0.3% in C33.", "In 12 nitride alloys, the standard deviation between two or three quasi-random arrangements was 0 to 8% in e33, 1 to 12% in d33f and 0 to 5% in ε33."], "phases": {"wurtzite": {"static_permittivity_33": {"r²SCAN+rVV10": 10.62, "r²SCAN": 10.58, "PBEsol": 11.49, "LDA": 11.23}, "static_permittivity_11": {"r²SCAN+rVV10": 8.56, "r²SCAN": 8.59, "PBEsol": 9.09, "LDA": 8.88}, "optical_permittivity_33": {"r²SCAN+rVV10": 4.62, "r²SCAN": 4.6, "PBEsol": 5.06, "LDA": 4.96}, "optical_permittivity_11": {"r²SCAN+rVV10": 4.44, "r²SCAN": 4.43, "PBEsol": 4.82, "LDA": 4.74}, "e33_C_per_m2": {"r²SCAN+rVV10": 2.23, "r²SCAN": 2.15, "PBEsol": 2.38, "LDA": 2.47}, "e31_C_per_m2": {"r²SCAN+rVV10": -0.48, "r²SCAN": -0.45, "PBEsol": -0.52, "LDA": -0.54}, "e15_C_per_m2": {"r²SCAN+rVV10": -0.18, "r²SCAN": -0.17, "PBEsol": -0.21, "LDA": -0.23}, "d33f_pm_per_V": {"r²SCAN+rVV10": 8.38, "r²SCAN": 7.98, "PBEsol": 10.05, "LDA": 10.06}, "e31f_C_per_m2": {"r²SCAN+rVV10": -1.38, "r²SCAN": -1.29, "PBEsol": -1.59, "LDA": -1.68}, "thickness_coupling_kt2_percent": {"r²SCAN+rVV10": 16.6, "r²SCAN": 15.5, "PBEsol": 19.0, "LDA": 20.0}, "C33_GPa": {"r²SCAN+rVV10": 266, "r²SCAN": 269, "PBEsol": 237, "LDA": 245}, "C11_GPa": {"r²SCAN+rVV10": 338, "r²SCAN": 337, "PBEsol": 315, "LDA": 330}, "C12_GPa": {"r²SCAN+rVV10": 114, "r²SCAN": 111, "PBEsol": 112, "LDA": 119}, "C13_GPa": {"r²SCAN+rVV10": 108, "r²SCAN": 105, "PBEsol": 107, "LDA": 113}, "C44_GPa": {"r²SCAN+rVV10": 120, "r²SCAN": 120, "PBEsol": 110, "LDA": 114}, "sound_speed_along_c_km_per_s": {"r²SCAN+rVV10": 9.17, "r²SCAN": 9.19, "PBEsol": 8.81, "LDA": 8.91}, "gap_eV": {"r²SCAN+rVV10": 3.09, "r²SCAN": 3.09, "PBEsol": 2.47, "LDA": 2.71, "HSE06": 3.81}, "lattice_constants_A": {"r²SCAN+rVV10": [3.201, 4.922], "r²SCAN": [3.205, 4.933], "PBEsol": [3.21, 4.922], "LDA": [3.185, 4.882]}, "what_explains_them_in_r²SCAN+rVV10": {"c_over_a": 1.538, "mean_u": 0.3919, "least_and_most_buckling_of_a_column_A": [0.08, 0.59], "volume_per_cation_site_A3": 21.84, "density_g_per_cm3": 3.793, "by_element": {"Al": {"coordination": 4.0, "bond_A": 1.91, "bader_charge_e": 2.5, "born_charge_11_33_e": [2.57, 2.74], "shift_against_N_pm_per_MV_per_cm": 0.24, "shift_against_N_pm_per_percent_of_strain": 1.16}, "Hf": {"coordination": 4.2, "bond_A": 2.063, "bader_charge_e": 2.36, "born_charge_11_33_e": [3.44, 4.1], "shift_against_N_pm_per_MV_per_cm": 0.41, "shift_against_N_pm_per_percent_of_strain": 2.28}, "N": {"coordination": 3.9, "bond_A": 1.916, "bader_charge_e": -2.44, "born_charge_11_33_e": [-2.57, -2.77]}}, "mean_stress_in_the_plane_GPa": 8.0, "vacancies'_and_guest_anions'_sites": [{"what": "cation vacancy", "bonded_sites": ["N", "N", "N", "N"], "nearest_dopant_A": 3.2}], "effective_polar_frequency_11_33_per_cm": [622, 553], "ions'_part_of_the_permittivity_33": {"linear": 5.99, "between fields of ±1 MV/cm": 5.99}, "with_the_ions_clamped": {"e33_C_per_m2": -0.34, "C33_GPa": 419}, "ions'_part_of_e33_C_per_m2": {"linear": 2.57, "between strains of ±0.5%": 2.57}}}}, "changes": {"from": "AlN with Hf on 6.25% of the cation sites and compensating vacancies on 2.08% of the cation sites, as a (0001) film at 0% biaxial strain", "the wurtzite phase's static permittivity along c": {"r²SCAN+rVV10": 0.6, "r²SCAN": 0.56, "PBEsol": 0.74, "LDA": 0.74, "methods_agree_on_the_sign": "yes"}, "the wurtzite phase's e33, in C/m²": {"r²SCAN+rVV10": 0.52, "r²SCAN": 0.5, "PBEsol": 0.58, "LDA": 0.6, "methods_agree_on_the_sign": "yes"}, "the wurtzite phase's d33 with its plane clamped, in pm/V": {"r²SCAN+rVV10": 3.16, "r²SCAN": 2.97, "PBEsol": 4.0, "LDA": 4.03, "methods_agree_on_the_sign": "yes"}, "the wurtzite phase's thickness coupling kt², in %": {"r²SCAN+rVV10": 7.5, "r²SCAN": 7.0, "PBEsol": 8.7, "LDA": 9.2, "methods_agree_on_the_sign": "yes"}, "the wurtzite phase's C33, in GPa": {"r²SCAN+rVV10": -61, "r²SCAN": -59, "PBEsol": -61, "LDA": -66, "methods_agree_on_the_sign": "yes"}}, "r²SCAN+rVV10_structure_of_the_wurtzite_phase": {"cell_A": [[9.604, 0.0, 0.0], [0.0, 11.089, 0.0], [0.0, 0.0, 9.845]], "fractional_positions": {"Al": "0.9995 0.0013 0.9999; 0.1657 0.2518 0.0009; 0.0020 0.1667 0.2512; 0.1649 0.4182 0.2501; 0.9953 0.9997 0.5035; 0.1641 0.2553 0.5018; 0.0024 0.1670 0.7512; 0.1624 0.4203 0.7513; 0.9997 0.5009 0.9999; 0.1651 0.7482 0.9994; 0.0033 0.6669 0.2515; 0.1613 0.9139 0.2454; 0.9982 0.5000 0.5012; 0.1612 0.7451 0.5042; 0.9952 0.6682 0.7496; 0.1614 0.9143 0.7543; 0.3327 0.9996 0.0026; 0.5015 0.2478 0.0041; 0.3307 0.1708 0.2466; 0.4982 0.4124 0.2548; 0.5036 0.2498 0.4979; 0.3301 0.1665 0.7557; 0.3315 0.5020 0.0040; 0.4979 0.7497 0.9919; 0.3284 0.6694 0.2512; 0.5015 0.9194 0.2457; 0.3274 0.5045 0.4955; 0.5034 0.7454 0.5103; 0.3283 0.6741 0.7492; 0.5026 0.9142 0.7535; 0.6684 0.0001 0.9994; 0.8352 0.2490 0.0003; 0.6691 0.1655 0.2505; 0.8375 0.4101 0.2512; 0.6726 0.9990 0.5018; 0.8351 0.2496 0.5023; 0.6709 0.1626 0.7506; 0.8385 0.4143 0.7508; 0.6707 0.4971 0.9992; 0.8352 0.7512 0.9910; 0.8378 0.9211 0.2509; 0.6738 0.5012 0.5019; 0.8332 0.7501 0.5101; 0.8353 0.9149 0.7499", "Hf": "0.3333 0.9975 0.4946; 0.4999 0.4189 0.7406; 0.6674 0.6676 0.2265", "N": "0.0019 0.0034 0.1932; 0.1658 0.2526 0.1940; 0.0023 0.1664 0.4452; 0.1641 0.4182 0.4427; 0.0027 0.0040 0.6959; 0.1686 0.2532 0.6959; 0.0020 0.1674 0.9447; 0.1676 0.4176 0.9454; 0.9990 0.5002 0.1935; 0.1655 0.7493 0.1926; 0.9983 0.6636 0.4435; 0.1541 0.9097 0.4404; 0.9998 0.4994 0.6945; 0.1621 0.7514 0.6961; 0.0007 0.6651 0.9441; 0.1665 0.9164 0.9482; 0.3306 0.0023 0.2021; 0.5000 0.2475 0.1972; 0.3321 0.1774 0.4408; 0.4984 0.4179 0.4516; 0.3290 0.0027 0.7019; 0.4993 0.2362 0.6916; 0.3332 0.1673 0.9490; 0.4994 0.4155 0.9510; 0.3343 0.5004 0.1976; 0.4832 0.7587 0.1902; 0.3312 0.6688 0.4425; 0.5132 0.9123 0.4389; 0.3185 0.5094 0.6881; 0.4760 0.7625 0.6918; 0.3310 0.6654 0.9442; 0.4999 0.9193 0.9473; 0.6684 0.0004 0.1929; 0.8359 0.2460 0.1941; 0.6682 0.1662 0.4443; 0.8366 0.4136 0.4426; 0.6676 0.9993 0.6948; 0.8369 0.2463 0.6955; 0.6672 0.1673 0.9449; 0.8360 0.4143 0.9451; 0.6676 0.4815 0.1961; 0.8501 0.7598 0.1912; 0.6681 0.6656 0.4444; 0.8340 0.9182 0.4430; 0.6792 0.4828 0.6872; 0.8519 0.7612 0.6930; 0.6668 0.6649 0.9934; 0.8341 0.9195 0.9442"}}, "run_times": ["one phase's search with PET-MAD, and its r²SCAN+rVV10 relaxations in our DFT code (95 atoms): 683 s on 4 vCPUs (AMD EPYC).", "one phase's search with PET-MAD, and its r²SCAN+rVV10 relaxations in our DFT code (95 atoms): 652 s on 8 vCPUs (AMD EPYC).", "one phase's r²SCAN+rVV10 relaxations in our DFT code as a clamped film, with starts and steps from PET-MAD (95 atoms): 139 s on 8 vCPUs (Intel Xeon).", "r²SCAN+rVV10 relaxations and responses to fields and strains, for 1 phase, in our DFT code (95 atoms): 612 s on 16 vCPUs (AMD EPYC).", "the phases relaxed again in r²SCAN, in our DFT code, with steps from PET-MAD (95 atoms): 68 s on 8 vCPUs (AMD EPYC).", "r²SCAN relaxations and responses to fields and strains, for 1 phase, in our DFT code (95 atoms): 675 s on 16 vCPUs (Intel Xeon 6975P-C).", "the phases relaxed again in PBEsol, in our DFT code, with steps from PET-MAD (95 atoms): 46 s on 8 vCPUs (AMD EPYC).", "PBEsol relaxations and responses to fields and strains, for 1 phase, in our DFT code (95 atoms): 607 s on 16 vCPUs (AMD EPYC 9755).", "the phases relaxed again in LDA, in our DFT code, with steps from PET-MAD (95 atoms): 47 s on 8 vCPUs (AMD EPYC).", "LDA relaxations and responses to fields and strains, for 1 phase, in our DFT code (95 atoms): 515 s on 16 vCPUs (AMD EPYC 9755).", "HSE06 single points in our DFT code, with a search for lower electronic states (95 atoms): 11 s on one H100."]}